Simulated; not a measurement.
{"formula": "C14H12FNO2", "space_group": "Pc", "property": "Bader charges", "method": {"name": "r²SCAN+rVV10, with Bader's analysis of the density", "program": "our DFT code", "known_error": "In our tests on over 100 crystals, our DFT code's and VASP's mean charges of an element differed by 0.01 e in the median, and by about 0.3 e at most, in perchlorates, where our DFT code's match a calculation with all the electrons."}, "notes": ["Sites are numbered by element in the order of the structure's list, and are given only where an element's atoms differ by 0.05 e or more.", "A Bader charge is not an oxidation state: in a salt it's usually smaller, and in an alloy it also counts how the atoms share the space.", "Our own script averages the atoms' charges, and gives any maximum of the density on a bond between two like atoms of a non-metal or metalloid to those atoms.", "The remaining notes are on the crystal's structure and ground state.", "In a crystal of molecules, the gap in r²SCAN+rVV10 was typically 35 to 45% narrower than by G₀W₀ in our tests."], "structure": {"cell": {"a": 13.068, "b": 6.975, "c": 6.174, "beta": 97.64}, "sites": [["C", "2a", 0, 0.1548, 0], ["C", "2a", 0.0189, 0.3174, 0.5929], ["C", "2a", 0.0958, 0.166, 0.932], ["C", "2a", 0.1051, 0.2492, 0.7282], ["C", "2a", 0.2197, 0.3579, 0.4861], ["C", "2a", 0.4435, 0.2517, 0.0462], ["C", "2a", 0.4498, 0.174, 0.842], ["C", "2a", 0.5282, 0.3259, 0.1775], ["C", "2a", 0.5453, 0.1711, 0.767], ["C", "2a", 0.6238, 0.3189, 0.1027], ["C", "2a", 0.6332, 0.2404, 0.8973], ["C", "2a", 0.8119, 0.1997, 0.9401], ["C", "2a", 0.9108, 0.2156, 0.8659], ["C", "2a", 0.9214, 0.2943, 0.6579], ["H", "2a", 0.0243, 0.3816, 0.4352], ["H", "2a", 0.1648, 0.1135, 0.0307], ["H", "2a", 0.1788, 0.7089, 0.8396], ["H", "2a", 0.1954, 0.5067, 0.4967], ["H", "2a", 0.3024, 0.352, 0.4807], ["H", "2a", 0.381, 0.1167, 0.7467], ["H", "2a", 0.5193, 0.3883, 0.3347], ["H", "2a", 0.5533, 0.8885, 0.108], ["H", "2a", 0.6912, 0.3788, 0.201], ["H", "2a", 0.7765, 0.3144, 0.5985], ["H", "2a", 0.8105, 0.8465, 0.6094], ["H", "2a", 0.9919, 0.904, 0.6595], ["O", "2a", 0.2023, 0.2555, 0.6777], ["O", "2a", 0.8381, 0.3462, 0.521], ["N", "2a", 0.7274, 0.2379, 0.8131], ["F", "2a", 0.351, 0.2531, 0.1221]], "relaxed_in": "r²SCAN+rVV10", "starting_structure": "a measured one from the Crystallography Open Database"}, "values": {"mean_charges_e": {"C": 0.21, "H": 0.12, "O": -1.19, "N": -1.34, "F": -0.7}, "charges_of_unlike_sites_e": {"C1": -0.04, "C2": -0.01, "C3": -0.03, "C4": 0.52, "C5": 0.45, "C6": 0.45, "C7": 0.0, "C8": 0.0, "C9": -0.02, "C10": -0.03, "C11": 0.41, "C12": 0.68, "C13": 0.0, "C14": 0.61, "H1": 0.08, "H2": 0.07, "H3": 0.04, "H4": 0.06, "H5": 0.06, "H6": 0.1, "H7": 0.09, "H8": 0.08, "H9": 0.08, "H10": 0.63, "H11": 0.08, "H12": 0.07}, "mean_basin_volumes_Å3": {"C": 10.1, "H": 5.9, "O": 15.8, "N": 15.7, "F": 15.9}}, "ground_state": {"method": "r²SCAN+rVV10", "program": "our DFT code", "energy_above_hull_meV_per_atom": 253, "magnetic_order": "none"}, "notes_on_the_results": {"notes": ["The remaining notes are on the crystal's structure and ground state.", "Its volume ends 7% smaller than in the measured structure from which it began. The calculation leaves out thermal and zero-point expansion."]}, "run_times": {"this_property": ["Our DFT code, r²SCAN+rVV10 single point with Bader charges (60 atoms, 72 k-points): 33 s on 16 vCPUs (AMD EPYC)."]}}